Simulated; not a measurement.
{"formula": "C13H19BO3", "space_group": "P-1", "property": "relaxed structure and formation energy", "method": {"name": "r²SCAN+rVV10", "program": "dft", "known_error": "On molecular and organic crystals with hydrogen in our tests, none with a Hubbard U, it put 14 formation energies 0.1 eV per atom below their measured enthalpies, and made volumes 5% too small, on average. Its competing phases and elements may have used any of our builds. Put on one zero, their energies agreed within 0.13 meV per atom in nine of ten, but about one magnetic run in fifty ended in another state."}, "notes": ["DFT took every step of the relaxation. No distortion of lower symmetry was looked for, except any that an order of spins or orbitals brings, so the crystal may be unstable against one.", "The hull is built from a list of measured and predicted phases of these elements, in the same method. Most of those were relaxed by a learned potential and then loosely by DFT, which in a few left the potential's cell as it was.", "The formation energy leaves out zero-point energy, which matters with so much hydrogen.", "The cohesive energy is relative to free atoms, and not to free molecules.", "An organic compound can lie far above the hull and still keep, since its bonds change only over high barriers.", "The groups are judged by their atoms' distances, and leave out bonds to metals.", "A label such as C1 counts that element's sites, in the structure's order.", "The formation energy is relative to graphite, H₂ molecules, α-rhombohedral B and O₂ molecules.", "Our list of phases has no other structure of this formula, so none was compared.", "In a crystal of molecules, the gap in r²SCAN+rVV10 was typically 35 to 45% narrower than by G₀W₀ in our tests."], "values": {"formation_energy_eV_per_atom": -0.312, "energy_above_hull_meV_per_atom": 148, "cohesive_energy_eV_per_atom": 4.74, "band_gap_eV": 4.21, "gap_is_direct": false, "least_direct_gap_eV": 4.25, "density_g_per_cm3": 1.29, "volume_Å3_per_atom": 8.35, "magnetic_order": "none", "covalent_groups_of_non_metals_per_formula_unit": {"C13H19BO3": 1}, "dimensions_of_bonding": 0, "is_polar": false, "nearest_neighbours_Å": {"H–O": 0.98, "C–H": 1.08, "B–O": 1.35, "C–C": 1.39, "C–O": 1.41}, "neighbours": {"C1, C8 and C11": "3 C at 1.39 to 1.50 Å", "C2": "2 C at 1.40 Å (120° apart) and 1 B at 1.55 Å", "C3, C5 and C9": "2 H at 1.09 to 1.10 Å (106 to 107° apart) and 2 C at 1.50 to 1.53 Å (C–C–C 112 to 114°)", "C4": "3 H at 1.09 Å and 1 C at 1.52 Å", "C6 and C12": "1 H at 1.08 to 1.09 Å and 2 C at 1.39 to 1.40 Å (C–C–C 118 to 122°)", "C7 and C13": "2 H at 1.09 to 1.11 Å (107 to 109° apart), 1 O at 1.41 to 1.44 Å and 1 C at 1.50 Å (O–C–C 106 to 110°)", "C10": "3 H (1 at 1.09 and 2 at 1.10 Å) and 1 O at 1.41 Å", "H1, H2, H3, H4, H5, H6, H7, H8, H9, H10, H11, H12, H13, H14, H15, H17, H18 and H19": "1 C at 1.08 to 1.11 Å", "H16": "1 O at 0.98 Å, facing 1 O at 1.73 Å (O–H···O 178°)", "B": "2 O at 1.35 and 1.40 Å (122° apart) and 1 C at 1.55 Å", "O1": "1 H at 0.98 Å and 1 B at 1.35 Å", "O2": "1 B at 1.40 Å and 1 C at 1.44 Å (B–O–C 111°)", "O3": "2 C at 1.41 Å (112° apart)"}, "lowest_mixture_of_other_formulas": [{"formula": "CH4", "space_group": "I-43m", "share_of_atoms": 0.556, "formation_energy_eV_per_atom": -0.258, "structure_is_from": "the Materials Project"}, {"formula": "C", "share_of_atoms": 0.25}, {"formula": "H3BO3", "space_group": "P3_2", "share_of_atoms": 0.194, "formation_energy_eV_per_atom": -1.633, "structure_is_from": "the Materials Project"}], "energy_above_that_mixture_meV_per_atom": 148}, "structure": {"cell": {"a": 5.143, "b": 10.024, "c": 11.97, "alpha": 99.18, "beta": 95.3, "gamma": 96.73}, "sites": [["C", "2i", 0.0197, 0.2674, 0.0952], ["C", "2i", 0.0468, 0.4016, 0.1538], ["C", "2i", 0.075, 0.6315, 0.3754], ["C", "2i", 0.0822, 0.1801, 0.4899], ["C", "2i", 0.1404, 0.7755, 0.4436], ["C", "2i", 0.1857, 0.1752, 0.1235], ["C", "2i", 0.206, 0.7584, 0.9973], ["C", "2i", 0.251, 0.4473, 0.2426], ["C", "2i", 0.2949, 0.5922, 0.3041], ["C", "2i", 0.2691, 0.0809, 0.8011], ["C", "2i", 0.3847, 0.2194, 0.2134], ["C", "2i", 0.4166, 0.3544, 0.2708], ["C", "2i", 0.4352, 0.8758, 0.7481], ["H", "2i", 0.0243, 0.0811, 0.4349], ["H", "2i", 0.1426, 0.2539, 0.4359], ["H", "2i", 0.1886, 0.8471, 0.3856], ["H", "2i", 0.1081, 0.377, 0.6808], ["H", "2i", 0.0423, 0.5592, 0.4341], ["H", "2i", 0.0667, 0.0329, 0.7701], ["H", "2i", 0.1431, 0.7837, 0.0821], ["H", "2i", 0.1653, 0.0716, 0.0773], ["H", "2i", 0.3146, 0.6605, 0.2415], ["H", "2i", 0.255, 0.1718, 0.5474], ["H", "2i", 0.3195, 0.7807, 0.5022], ["H", "2i", 0.2367, 0.8203, 0.7196], ["H", "2i", 0.2653, 0.16, 0.8743], ["H", "2i", 0.3574, 0.8394, 0.9857], ["H", "2i", 0.3527, 0.1278, 0.7331], ["H", "2i", 0.3993, 0.3918, 0.929], ["H", "2i", 0.4819, 0.6097, 0.3592], ["H", "2i", 0.4216, 0.6121, 0.6615], ["H", "2i", 0.4929, 0.0841, 0.3259], ["B", "2i", 0.1778, 0.5336, 0.9038], ["O", "2i", 0.2424, 0.4064, 0.8814], ["O", "2i", 0.3167, 0.6322, 0.9911], ["O", "2i", 0.4253, 0.9854, 0.8369]], "relaxed_in": "r²SCAN+rVV10", "before_relaxation": {"source": "a measured one from the Crystallography Open Database", "space_group": "P-1", "cell": {"a": 5.281, "b": 10.062, "c": 12.483, "alpha": 99.16, "beta": 94.55, "gamma": 96.55}, "sites": [["C", "2i", 0.0076, 0.2682, 0.0968], ["C", "2i", 0.032, 0.4028, 0.1498], ["C", "2i", 0.0804, 0.6248, 0.3772], ["C", "2i", 0.0835, 0.1997, 0.4859], ["C", "2i", 0.1083, 0.7718, 0.4319], ["C", "2i", 0.1687, 0.1774, 0.1267], ["C", "2i", 0.2092, 0.7593, 0.9924], ["C", "2i", 0.2283, 0.4512, 0.234], ["C", "2i", 0.2628, 0.597, 0.2904], ["C", "2i", 0.3077, 0.076, 0.7856], ["C", "2i", 0.3591, 0.2243, 0.2123], ["C", "2i", 0.3885, 0.3602, 0.2637], ["C", "2i", 0.4642, 0.868, 0.7468], ["H", "2i", 0.049, 0.1044, 0.4503], ["H", "2i", 0.0683, 0.2585, 0.4309], ["H", "2i", 0.0873, 0.8294, 0.3753], ["H", "2i", 0.0977, 0.4024, 0.6568], ["H", "2i", 0.1107, 0.5677, 0.4334], ["H", "2i", 0.1313, 0.0306, 0.7701], ["H", "2i", 0.1455, 0.7863, 0.0642], ["H", "2i", 0.1494, 0.0861, 0.0898], ["H", "2i", 0.2362, 0.656, 0.2352], ["H", "2i", 0.2573, 0.2175, 0.5234], ["H", "2i", 0.2836, 0.7975, 0.4693], ["H", "2i", 0.2876, 0.8197, 0.732], ["H", "2i", 0.3137, 0.1569, 0.8415], ["H", "2i", 0.3388, 0.8329, 0.9798], ["H", "2i", 0.3675, 0.1028, 0.7189], ["H", "2i", 0.3773, 0.4008, 0.9291], ["H", "2i", 0.4411, 0.6214, 0.3247], ["H", "2i", 0.4777, 0.6089, 0.6792], ["H", "2i", 0.4819, 0.1073, 0.3224], ["B", "2i", 0.1872, 0.5341, 0.9067], ["O", "2i", 0.2506, 0.4075, 0.886], ["O", "2i", 0.3184, 0.6333, 0.9889], ["O", "2i", 0.4675, 0.9861, 0.8237]]}}, "measured": ["Measured at 173 K: a = 5.281 Å, b = 10.062 Å, c = 12.483 Å, α = 99.16°, β = 94.55° and γ = 96.55° (Yamamoto et al., Journal of the American Chemical Society, 2005; COD 4119103). The relaxed volume is 7.2% smaller. In the measured cell, the relaxed fractional coordinates put every atom but H within 0.30 Å of its measured place, and every H within 0.59 Å. A measured place of H is often rough, above all where it was found with X-rays, which hardly see H and put it too near the atom that it is bonded to."], "notes_on_the_results": {"notes": ["Its volume ends 7% smaller than in the measured structure from which it began. The calculation leaves out thermal and zero-point expansion.", "The strongest bonds, judged by their lengths, form separate C₁₃H₁₉BO₃ groups, and the shortest contact between those is H–O at 1.73 Å. Between atoms other than H it is O–O at 2.72 Å.", "Started from a learned potential's guess instead, DFT ends with 42 of the 72 atoms over 0.15 Å from the places that are given, by up to 0.73 Å for H, in a cell that is strained by up to 3%. That is 6 meV higher for all 72 atoms together, though on another k-mesh.", "No moments survive from a start with parallel spins.", "The band gap is indirect, from a point near k = (−0.34, 0.33, 0.32) to the zone-boundary point k = (0.5, −0.5, 0). At their nearest, the two edges' k-points lie 0.28 Å⁻¹ apart. The least direct gap lies at a point near k = (−0.38, 0.28, 0.24). Here k is in the reciprocal axes of the conventional cell."]}, "run_times": {"relaxation_and_ground_state": ["The learned potential PET-MAD, first guess at the structure, which DFT may not use (72 atoms): 29 s on 4 vCPUs (Intel Xeon).", "r²SCAN+rVV10 single point, 2 runs (72 atoms, 16 k-points, spin-polarised): 11 to 14 s each on 16 vCPUs (AMD EPYC).", "r²SCAN+rVV10 relaxation, 6 runs (72 atoms): from 14 s (16 k-points, 2 steps) to 24 s (16 k-points, 11 steps) on 16 vCPUs, summing to 2.0 min.", "r²SCAN+rVV10 single point with band energies, 3 runs (72 atoms, 16 k-points): from 12 s (bands at 46 k-points) to 40 s (bands at 81 k-points) on 16 vCPUs, summing to 69 s.", "Together these used 59 vCPU-minutes."]}}